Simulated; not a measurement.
{"formula": "LaPd6Sn", "space_group": "P4/mmm", "property": "plasma frequency and Fermi velocity", "method": {"name": "r²SCAN", "program": "The DFT code and BoltzTraP2 26.3.1", "known_error": "In our tests on 28 metals, its plasma frequencies missed the measured ones by 13% in the median and were mostly too high, most of all in the magnets Fe and FeSn, at 1.7 and 2.6 times the measured."}, "notes": ["BoltzTraP2 interpolated the bands from 147 irreducible k-points. The sums over the Fermi surface are at 300 K, without spin–orbit coupling. The plasma frequency is Drude's, unscreened. All electrons are taken to have one mean free path λ, which isn't calculated. Correlations that make electrons heavier are left out."], "values": {"plasma_frequency_eV": 3.6, "rms_fermi_velocity_1e5_m_per_s": 5.98, "resistivity_times_mean_free_path_1e-16_ohm_m2": 24.0, "lowest_plasma_frequency_eV": 3.54, "highest_plasma_frequency_eV": 3.63, "resistivity_times_mean_free_path_along_best_axis_1e-16_ohm_m2": 23.2, "resistivity_times_mean_free_path_along_worst_axis_1e-16_ohm_m2": 25.9}, "structure": {"cell": {"a": 4.147, "c": 8.06}, "sites": [["La", "1a", 0, 0, 0], ["Pd", "1c", 0.5, 0.5, 0], ["Pd", "1d", 0.5, 0.5, 0.5], ["Pd", "4i", 0, 0.5, 0.2669], ["Sn", "1b", 0, 0, 0.5]], "relaxed_in": "r²SCAN", "starting_structure": "a calculated one from the Alexandria database"}, "ground_state": {"method": "r²SCAN", "program": "dft", "energy_above_hull_meV_per_atom": 24, "magnetic_order": "none"}, "notes_on_the_results": {"notes": ["The plasma frequency is 3.63 eV in the ab plane and 3.54 along c, with a root mean square of 3.60. On their own k-mesh, these sums have 0.24 states per eV and atom at the Fermi level.", "The resistivity times λ is 23.2 × 10⁻¹⁶ Ω m² in the ab plane and 25.9 along c, with a harmonic mean of 24.0."]}, "run_times": {"this_property": ["r²SCAN single point with band energies, 2 runs (8 atoms, 300 k-points): 17 s (bands at 65 k-points) and 23 s (bands at 147 k-points) on 4 vCPUs (AMD EPYC).", "r²SCAN single point with band energies (8 atoms, 300 k-points, bands at 320 k-points): 15 s on 16 vCPUs (AMD EPYC).", "BoltzTraP2, band interpolation and Boltzmann transport, 2 runs (8 atoms, 5 bands): 6 s (65 irreducible k-points) and 7 s (147 irreducible k-points) on 4 vCPUs (AMD EPYC).", "Together these used 7.5 vCPU-minutes."]}}